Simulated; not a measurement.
{"formula": "RbYbBr3", "space_group": "Pnma", "property": "infrared spectrum", "method": {"name": "r²SCAN+rVV10, from the harmonic vibrations at Γ and the Born charges, with the response to a field in r²SCAN", "program": "dft", "known_error": "In our tests of r²SCAN on 200 measured infrared and Raman lines of 41 crystals, half of the frequencies were within 1.6% and nine in ten within 7%, soft ones worst, but no intensity was compared with a measurement."}, "notes": ["By symmetry, the optical modes are 7Ag + 5B1g + 7B2g + 5B3g, seen in Raman spectra alone; 9B1u + 7B2u + 9B3u, seen in infrared spectra alone; and 8Au, seen in neither.", "Only a few kinds of bond are examined in naming a mode's motion, so it may also stretch others.", "The lines are at their harmonic, transverse frequencies. Stability away from Γ wasn't calculated. Intensities are areas, averaged over directions and for a mole of the formula as it's written. A relative one has the largest as 100, and is null where symmetry forbids the line. Brackets give the direction of the field that is absorbed. Only the main shares of the kinetic energy are given.", "The remaining notes are on the crystal's structure and ground state.", "r²SCAN binds trivalent Yb too weakly, by about 0.6 eV for each Yb atom beyond its usual error, and divalent YbCl₂ by 0.4, in our tests against measurement.", "r²SCAN puts ytterbium's filled 4f states too high, so the real gap may be much wider than r²SCAN's.", "With spin–orbit coupling a gap in r²SCAN+rVV10 is usually too narrow, so it needn't be nearer the real one than the gap without."], "caution": "Some of these results are doubtful; see the notes after them.", "structure": {"cell": {"a": 8.016, "b": 11.112, "c": 7.632}, "sites": [["Rb", "4c", 0.0715, 0.25, 0.4767], ["Yb", "4a", 0, 0, 0], ["Br", "4c", 0.4871, 0.25, 0.5842], ["Br", "8d", 0.198, 0.5422, 0.6931]], "relaxed_in": "r²SCAN+rVV10", "starting_structure": "a calculated one from the Materials Project"}, "values": {"infrared_active_lines": 25, "strongest_line_cm-1": 152, "its_intensity_km_per_mol": 61.9, "total_intensity_km_per_mol": 336, "highest_polar_longitudinal_frequency_cm-1": 177, "lines": [{"frequency_cm-1": 27, "symmetry": "Au", "relative_intensity": null, "raman_active": false, "kinetic_energy": "Br 48%, Yb 41%"}, {"frequency_cm-1": 34, "symmetry": "B2u (∥ b)", "relative_intensity": 2, "raman_active": false, "kinetic_energy": "Yb 60%, Br 39%"}, {"frequency_cm-1": 37, "symmetry": "B1u (∥ c)", "relative_intensity": 0, "raman_active": false, "kinetic_energy": "Br 59%, Rb 28%"}, {"frequency_cm-1": 39, "symmetry": "Ag", "relative_intensity": null, "raman_active": true, "kinetic_energy": "Br 95%"}, {"frequency_cm-1": 42, "symmetry": "Ag", "relative_intensity": null, "raman_active": true, "kinetic_energy": "Rb 55%, Br 45%"}, {"frequency_cm-1": 43, "symmetry": "B2g", "relative_intensity": null, "raman_active": true, "kinetic_energy": "Br 83%, Rb 17%"}, {"frequency_cm-1": 43, "symmetry": "Au", "relative_intensity": null, "raman_active": false, "kinetic_energy": "Yb 76%, Br 24%"}, {"frequency_cm-1": 43, "symmetry": "B3u (∥ a)", "relative_intensity": 5, "raman_active": false, "kinetic_energy": "Br 43%, Rb 40%, Yb 18%"}, {"frequency_cm-1": 47, "symmetry": "B1g", "relative_intensity": null, "raman_active": true, "kinetic_energy": "Br 100%"}, {"frequency_cm-1": 48, "symmetry": "B2g", "relative_intensity": null, "raman_active": true, "kinetic_energy": "Rb 51%, Br 49%"}, {"frequency_cm-1": 49, "symmetry": "Au", "relative_intensity": null, "raman_active": false, "kinetic_energy": "Rb 50%, Br 33%, Yb 16%"}, {"frequency_cm-1": 51, "symmetry": "B2u (∥ b)", "relative_intensity": 0, "raman_active": false, "kinetic_energy": "Rb 37%, Yb 34%, Br 28%"}, {"frequency_cm-1": 51, "symmetry": "Au", "relative_intensity": null, "raman_active": false, "kinetic_energy": "Br 81%, Yb 19%"}, {"frequency_cm-1": 52, "symmetry": "B1u (∥ c)", "relative_intensity": 6, "raman_active": false, "kinetic_energy": "Br 90%"}, {"frequency_cm-1": 53, "symmetry": "B1u (∥ c)", "relative_intensity": 0, "raman_active": false, "kinetic_energy": "Rb 39%, Yb 31%, Br 30%"}, {"frequency_cm-1": 54, "symmetry": "B3u (∥ a)", "relative_intensity": 2, "raman_active": false, "kinetic_energy": "Yb 34%, Br 34%, Rb 31%"}, {"frequency_cm-1": 56, "symmetry": "B1g", "relative_intensity": null, "raman_active": true, "kinetic_energy": "Br 53%, Rb 47%"}, {"frequency_cm-1": 56, "symmetry": "B3u (∥ a)", "relative_intensity": 6, "raman_active": false, "kinetic_energy": "Br 70%, Yb 18%"}, {"frequency_cm-1": 56, "symmetry": "B3g", "relative_intensity": null, "raman_active": true, "kinetic_energy": "Rb 79%, Br 21%"}, {"frequency_cm-1": 57, "symmetry": "Ag", "relative_intensity": null, "raman_active": true, "kinetic_energy": "Br 79%, Rb 21%"}, {"frequency_cm-1": 61, "symmetry": "B2u (∥ b)", "relative_intensity": 23, "raman_active": false, "kinetic_energy": "Br 69%, Yb 31%"}, {"frequency_cm-1": 61, "symmetry": "B3u (∥ a)", "relative_intensity": 1, "raman_active": false, "kinetic_energy": "Br 93%"}, {"frequency_cm-1": 62, "symmetry": "B2g", "relative_intensity": null, "raman_active": true, "kinetic_energy": "Rb 51%, Br 49%"}, {"frequency_cm-1": 62, "symmetry": "B3g", "relative_intensity": null, "raman_active": true, "kinetic_energy": "Br 95%"}, {"frequency_cm-1": 63, "symmetry": "Ag", "relative_intensity": null, "raman_active": true, "kinetic_energy": "Br 50%, Rb 50%"}, {"frequency_cm-1": 68, "symmetry": "B1u (∥ c)", "relative_intensity": 35, "raman_active": false, "kinetic_energy": "Br 61%, Rb 25%"}, {"frequency_cm-1": 76, "symmetry": "Au", "relative_intensity": null, "raman_active": false, "kinetic_energy": "Br 38%, Rb 33%, Yb 29%"}, {"frequency_cm-1": 78, "symmetry": "B2g", "relative_intensity": null, "raman_active": true, "kinetic_energy": "Br 57%, Rb 43%"}, {"frequency_cm-1": 79, "symmetry": "B2u (∥ b)", "relative_intensity": 45, "raman_active": false, "kinetic_energy": "Rb 44%, Br 36%, Yb 20%"}, {"frequency_cm-1": 81, "symmetry": "B1u (∥ c)", "relative_intensity": 11, "raman_active": false, "kinetic_energy": "Br 74%, Rb 20%"}, {"frequency_cm-1": 83, "symmetry": "B3u (∥ a)", "relative_intensity": 22, "raman_active": false, "kinetic_energy": "Br 60%, Rb 33%"}, {"frequency_cm-1": 87, "symmetry": "B2g", "relative_intensity": null, "raman_active": true, "kinetic_energy": "Br 97%"}, {"frequency_cm-1": 88, "symmetry": "B1g", "relative_intensity": null, "raman_active": true, "kinetic_energy": "Rb 51%, Br 49%"}, {"frequency_cm-1": 90, "symmetry": "Ag", "relative_intensity": null, "raman_active": true, "kinetic_energy": "Br 73%, Rb 27%"}, {"frequency_cm-1": 91, "symmetry": "B3u (∥ a)", "relative_intensity": 37, "raman_active": false, "kinetic_energy": "Rb 59%, Br 27%"}, {"frequency_cm-1": 92, "symmetry": "B1u (∥ c)", "relative_intensity": 10, "raman_active": false, "kinetic_energy": "Rb 57%, Br 27%, Yb 15%"}, {"frequency_cm-1": 94, "symmetry": "B3g", "relative_intensity": null, "raman_active": true, "kinetic_energy": "Br 84%, Rb 16%"}, {"frequency_cm-1": 94, "symmetry": "Ag", "relative_intensity": null, "raman_active": true, "kinetic_energy": "Br 58%, Rb 42%"}, {"frequency_cm-1": 102, "symmetry": "B2g", "relative_intensity": null, "raman_active": true, "kinetic_energy": "Br 66%, Rb 34%"}, {"frequency_cm-1": 105, "symmetry": "B2u (∥ b)", "relative_intensity": 16, "raman_active": false, "kinetic_energy": "Yb 75%, Br 24%", "motion": "stretches Yb–Br"}, {"frequency_cm-1": 107, "symmetry": "B3u (∥ a)", "relative_intensity": 4, "raman_active": false, "kinetic_energy": "Yb 78%, Br 20%", "motion": "stretches Yb–Br"}, {"frequency_cm-1": 107, "symmetry": "B1u (∥ c)", "relative_intensity": 19, "raman_active": false, "kinetic_energy": "Yb 76%, Br 22%", "motion": "stretches Yb–Br"}, {"frequency_cm-1": 107, "symmetry": "Au", "relative_intensity": null, "raman_active": false, "kinetic_energy": "Yb 73%, Br 22%", "motion": "stretches Yb–Br"}, {"frequency_cm-1": 109, "symmetry": "B1u (∥ c)", "relative_intensity": 10, "raman_active": false, "kinetic_energy": "Yb 79%", "motion": "stretches Yb–Br"}, {"frequency_cm-1": 115, "symmetry": "B3u (∥ a)", "relative_intensity": 8, "raman_active": false, "kinetic_energy": "Yb 69%, Br 27%", "motion": "stretches Yb–Br"}, {"frequency_cm-1": 136, "symmetry": "B1g", "relative_intensity": null, "raman_active": true, "kinetic_energy": "Br 100%", "motion": "stretches Yb–Br"}, {"frequency_cm-1": 137, "symmetry": "Ag", "relative_intensity": null, "raman_active": true, "kinetic_energy": "Br 100%", "motion": "stretches Yb–Br"}, {"frequency_cm-1": 139, "symmetry": "B3g", "relative_intensity": null, "raman_active": true, "kinetic_energy": "Br 100%", "motion": "stretches Yb–Br"}, {"frequency_cm-1": 150, "symmetry": "Au", "relative_intensity": null, "raman_active": false, "kinetic_energy": "Br 78%, Yb 22%", "motion": "stretches Yb–Br"}, {"frequency_cm-1": 151, "symmetry": "B2u (∥ b)", "relative_intensity": 0, "raman_active": false, "kinetic_energy": "Br 77%, Yb 23%", "motion": "stretches Yb–Br"}, {"frequency_cm-1": 151, "symmetry": "B1u (∥ c)", "relative_intensity": 82, "raman_active": false, "kinetic_energy": "Br 79%, Yb 21%", "motion": "stretches Yb–Br"}, {"frequency_cm-1": 152, "symmetry": "B3u (∥ a)", "relative_intensity": 100, "raman_active": false, "kinetic_energy": "Br 78%, Yb 22%", "motion": "stretches Yb–Br"}, {"frequency_cm-1": 157, "symmetry": "Au", "relative_intensity": null, "raman_active": false, "kinetic_energy": "Br 76%, Yb 24%", "motion": "stretches Yb–Br"}, {"frequency_cm-1": 158, "symmetry": "B2u (∥ b)", "relative_intensity": 97, "raman_active": false, "kinetic_energy": "Br 77%, Yb 23%", "motion": "stretches Yb–Br"}, {"frequency_cm-1": 158, "symmetry": "B2g", "relative_intensity": null, "raman_active": true, "kinetic_energy": "Br 100%", "motion": "stretches Yb–Br"}, {"frequency_cm-1": 159, "symmetry": "B1g", "relative_intensity": null, "raman_active": true, "kinetic_energy": "Br 98%", "motion": "stretches Yb–Br"}, {"frequency_cm-1": 165, "symmetry": "B3g", "relative_intensity": null, "raman_active": true, "kinetic_energy": "Br 100%", "motion": "stretches Yb–Br"}]}, "ground_state": {"method": "r²SCAN+rVV10", "program": "dft", "energy_above_hull_meV_per_atom": 9, "magnetic_order": "none"}, "notes_on_the_results": {"notes": ["The second strongest line, at 158 cm⁻¹, is 97% as strong as the strongest, so a small error could make them change places.", "The Born charges, as means over directions and each element's atoms, are 1.23 for Rb, 2.40 for Yb and −1.21 for Br. A line's dipole needn't follow from the mean Born charges, since their principal values run from −1.90 to −0.80 for Br.", "Spin–orbit coupling more than halves the gap in r²SCAN+rVV10, so these values, which leave it out, may be far off.", "The remaining notes are on the crystal's structure and ground state.", "The crystal lies 9 meV per atom above another structure of this formula, one from Alexandria in space group Cmcm."]}, "run_times": {"this_property": ["r²SCAN+rVV10 finite-difference Γ-point phonons with their ground state (20 atoms, 36 k-points): 36 min on 16 vCPUs (Intel Xeon).", "r²SCAN DFPT permittivity and Born charges with their ground state (20 atoms, 36 k-points, 144-point k-mesh for the field's response in a reduced basis): 14 min on 16 vCPUs (Intel Xeon).", "Together these used 13 vCPU-hours."]}}